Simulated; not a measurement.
{"formula": "CaGeO3", "space_group": "Pnma", "property": "a first look at the mean thermal expansion and, from orthorhombic up, each axis's", "method": {"name": "quasi-harmonic phonons in a learned potential, starting from the crystal as relaxed in r²SCAN", "program": "the learned potential PET-OMat", "settings": {"potential": "PET-OMat"}, "run_in": "PET-OMat", "by_quantity": ["bulk modulus: PET-OMat, Reuss's bound at 300 K, on a structure that the potential relaxed and DFT didn't", "Grüneisen parameter: PET-OMat, quasi-harmonic to first order, on a structure that the potential relaxed and DFT didn't, at 300 K", "heat capacity: PET-OMat, quasi-harmonic to first order, at constant pressure, on a structure that the potential relaxed and DFT didn't, at 300 K", "linear thermal expansion: PET-OMat, quasi-harmonic to first order, on a structure that the potential relaxed and DFT didn't, at 300 K; a mean over directions", "mean linear thermal expansion: PET-OMat, quasi-harmonic to first order, on a structure that the potential relaxed and DFT didn't; a mean over directions"], "in_general": "The potential, not DFT, relaxes the crystal, whose phonons are calculated with it pulled and pushed. Grüneisen's relation gives the expansion, at the volume of 0 K. A potential's phonons can change erratically with strain. Which axis expands most is often wrong. The potential gives the forces and stresses. Our own scripts relax the crystal and take its compliance and force constants by finite differences, phonopy interpolates those, and the scripts sum over the modes.", "caveats": ["The phonons are on a dense mesh, with the crystal pulled and pushed a little. The axes are those of its cell in Pnma, with a = 5.37, b = 7.55 and c = 5.33 Å. The values along them are very unsure: the length of our pulls alone can part two equivalent directions by 10 × 10⁻⁶/K, as it did when hcp Zr was treated as orthorhombic. It leaves out electrons, spins, defects, melting and other changes of phase, and any anharmonicity beyond the modes' shift with strain.", "This first-order formula was chosen here over the full quasi-harmonic one because it matched measured expansions better, and this crystal may have been among those compared."]}, "values": {"mean_linear_thermal_expansion_at_300_K_by_a_learned_potential_in_10⁻⁶/K": 11.1, "mean_linear_thermal_expansion_from_300_to_1000_K_by_a_learned_potential_in_10⁻⁶/K": 13.1, "mean_Grüneisen_parameter_at_300_K_by_a_learned_potential": 1.74, "thermal_pressure_coefficient_at_300_K_by_a_learned_potential_in_MPa/K": 5.25, "Reuss_bulk_modulus_at_300_K_by_a_learned_potential_in_GPa": "153.8 (and 165.4 at 0 K without vibrations)", "heat_capacity_at_constant_pressure_at_300_K_by_a_learned_potential_in_J/(K·mol_of_atoms)": 20.2, "thermal_expansion_along_a_at_300_K_by_a_learned_potential_in_10⁻⁶/K": 5.3, "thermal_expansion_along_b_at_300_K_by_a_learned_potential_in_10⁻⁶/K": 13.7, "thermal_expansion_along_c_at_300_K_by_a_learned_potential_in_10⁻⁶/K": 14.4}, "structure": {"cell": {"a": 5.285, "b": 7.449, "c": 5.261}, "sites": [["Ca", "4c", 0.035, 0.25, 0.493], ["Ge", "4a", 0, 0, 0], ["O", "4c", 0.4882, 0.25, 0.5676], ["O", "8d", 0.2145, 0.5351, 0.7136]], "relaxed_in": "r²SCAN", "starting_structure": "a calculated one from the Materials Project"}, "notes_on_the_results": {"notes": ["Thermal expansion, quasi-harmonic to first order, in the learned potential PET-OMat, which learned PBE. The potential itself relaxed the crystal, to 10.82 Å³ per atom, and every value here is for that structure, which DFT didn't relax. The phonons are on a dense mesh, with the crystal pulled and pushed a little. The axes are those of its cell in Pnma, with a = 5.37, b = 7.55 and c = 5.33 Å. The values along them are very unsure: the length of our pulls alone can part two equivalent directions by 10 × 10⁻⁶/K, as it did when hcp Zr was treated as orthorhombic. It leaves out electrons, spins, defects, melting and other changes of phase, and any anharmonicity beyond the modes' shift with strain.", "At 300 K the mean linear coefficient is 11.1 × 10⁻⁶/K: 5.3 along a, 13.7 along b and 14.4 along c. The mean coefficient is 4.1 at 100 K, 8.8 at 200 K, 12.2 at 400 K, 12.8 at 500 K, 13.4 at 700 K and 13.7 at 1000 K, and averages 13.1 from 300 to 1000 K. The modes and the stiffness are kept as at 0 K, so a real crystal's coefficient usually rises further when hot.", "At 300 K the coefficient is the mean Grüneisen parameter, 1.74, times the heat capacity, 3.02 J/(K cm³), over three times the bulk modulus, 157.8 GPa by Reuss's bound, all at the volume that zero-point motion gives at 0 K. The first two multiply to the thermal pressure coefficient, by which the pressure rises at fixed volume: 5.25 MPa/K.", "The lowest third of the modes, at 170 cm⁻¹ on average and with 41% of their kinetic energy on Ca, have a Grüneisen parameter of 1.63, and add 4.1 × 10⁻⁶/K to the mean coefficient. For the middle third (307 cm⁻¹, 58% on O) those are 1.77 and 4.0, and for the highest (518 cm⁻¹, 93% on O) 1.85 and 3.0.", "If the cell were held, the thermal pressure would grow by 4.08 along a, 5.81 along b and 5.96 along c, in MPa/K. The compliances that turn that into strain, at the volume of 0 K, are S₁₁ = 4.35, S₂₂ = 4.81, S₃₃ = 4.42, S₁₂ = −1.32, S₁₃ = −0.81 and S₂₃ = −1.50 per TPa.", "Zero-point motion changes the static crystal's volume by +1.02%, and warming to 300 K by a further +0.55%. That takes the bulk modulus from the static crystal's 165.4 GPa to 153.8. The heat capacity at 300 K is 19.9 J/(K·mol of atoms) at constant volume, and 20.2 at constant pressure."]}, "run_times": {"this_calculation": ["The learned potential PET-OMat, relaxation (20 atoms): 10 s on 4 vCPUs (AMD EPYC).", "The learned potential PET-OMat, relaxation, and quasi-harmonic phonons in supercells (20-atom unit cell): 5.2 min on 4 vCPUs (AMD EPYC).", "Together these used 21 vCPU-minutes."]}}